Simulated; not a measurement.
{"formula": "Sr2LaMg", "space_group": "P4mm", "property": "orbital make-up of the electronic states", "method": {"name": "r²SCAN, with Löwdin's projections of the states", "program": "our DFT code", "known_error": "In our tests on 61 crystals, our DFT code and VASP agreed within 0.05 eV on a centre and 1 point on a share nine times in ten, but another choice of orbitals often changes a share by 10 to 60% of itself, and typically moves a centre by 0.1 eV, or by 0.3 for an early metal's d and 0.7 for a metal's p."}, "notes": ["Our DFT code projects the states on free atoms' orbitals, made orthogonal by Löwdin's method, and our own script averages over energy, so counts and shares are approximate.", "A shell's centre is the mean energy of the middle 80% of its filled states, over all its element's atoms, and its marks are the means around their 10% and 90% points. Its count includes its share of the bonds, so a formally empty shell has one too.", "Energies are from the Fermi level, and states are counted down to −12 eV, or −17 for La 5d. A shell may have gaps between its marks, so its centre is a mean and needn't be a level. Weight in a distant band can pull a mark far out, and the centre too.", "Densities of states are of both spins, and are converged to about 5%, except beside narrow peaks and in dips. Those at the Fermi level are averaged over about 0.1 eV, so beside a steep edge they take in its tail.", "The rest of the states lies in shells that aren't named, such as most elements' outer s, or in no orbital, as between the atoms. Most metals' empty p shells aren't projected on, so their neighbours' counts and shares take in part of that weight.", "The empty d shell of Sr is projected on for the shares, and not for the counts.", "The d shells of Sr and La are wide enough to take in part of the neighbours' states, so their weight in the filled states and at the Fermi level can be too high.", "The f shell of La is empty in the free atom, so its count is mixed in from other states, and its weight in the filled states and at the Fermi level depends much on the projection.", "The remaining notes are on the crystal's structure and ground state.", "r²SCAN can give a metal moments that are too large, or that the real one lacks, and can choose the wrong order."], "structure": {"cell": {"a": 4.122, "c": 10.166}, "sites": [["Sr", "1a", 0, 0, 0], ["Sr", "1b", 0.5, 0.5, 0.3292], ["La", "1a", 0, 0, 0.6093], ["Mg", "1b", 0.5, 0.5, 0.7855]], "relaxed_in": "r²SCAN", "starting_structure": "a calculated one from the Alexandria database"}, "values": {"filled_shells": {"La 5d": {"electrons_per_atom": 2.8, "centre_eV": -0.89, "lower_mark_eV": -2.3, "upper_mark_eV": -0.3}, "La 4f": {"electrons_per_atom": 0.1, "centre_eV": -0.56, "lower_mark_eV": -1.5, "upper_mark_eV": -0.1}}, "states_at_the_fermi_level_per_eV_per_atom": 0.78, "mean_states_per_eV_per_atom_in_ranges_from_the_fermi_level": {"−1.5 to 0 eV": 0.9, "−0.3 to 0 eV": 0.63, "0 to 0.3 eV": 1.07, "0 to 1.5 eV": 1.56}, "shares_at_the_fermi_level_percent": {"La 5d": 40, "Sr 4d": 38, "La 4f": 3, "the rest": 19}, "states_at_the_fermi_level_per_eV_per_atom_of_its_element": {"Sr 4d": 0.59, "La 5d": 1.23, "La 4f": 0.11}}, "ground_state": {"method": "r²SCAN", "program": "our DFT code", "energy_above_hull_meV_per_atom": 62, "magnetic_order": "ferromagnetic"}, "notes_on_the_results": {"notes": ["Within 1.5 eV of the Fermi level the density of states, per eV and atom and averaged over about 0.1 eV, is highest (4.14) at the upper end of that range. Within 1.5 eV of the Fermi level it is lowest (0.51) at the lower end of that range."]}, "run_times": {"this_property": ["Our DFT code, r²SCAN single point with density of states, 4 runs (4 atoms, 324 k-points, 1,792-point k-mesh for the density of states, spin-polarised): 66 to 92 s each on 16 vCPUs (AMD EPYC), summing to 5.1 min.", "Of these, the runs added for the analysis of the shells (methods run: r²SCAN) used 42 vCPU-minutes.", "Of these, the runs added for the analysis of the Fermi level (methods run: r²SCAN) used 40 vCPU-minutes.", "A calculation may also rest on runs that weren't added for it."]}}